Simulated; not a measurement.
{"material": "amorphous In₆₈Sn₁₄Ga₁₂Zn₆ oxide", "family": "amorphous oxide semiconductors", "design": {"base": "In", "second": "Ga", "second_percent": 12, "third": "Sn", "third_percent": 14, "fourth": "Zn", "fourth_percent": 6}, "nominal_atomic_percent": {"Ga": 4.72, "In": 26.77, "O": 60.63, "Sn": 5.51, "Zn": 2.36}, "method": "One cell of this glass, which learned potentials quenched from the melt and DFT then relaxed. One cell's values scatter about the glass's. Springs kept the hot anions from pairing. So fast a quench leaves more disorder than a real glass has, and the composition may really crystallise or unmix. VASP then calculated the cells in r²SCAN+rVV10 at one k-point, without spin. A cell counts as relaxed if no force is over 0.15 eV/Å. A learned potential proposes how the ions follow a strain or a field, and directions in which it slides are pinned. That can leave one cell's modulus a fifth too high. The moduli are Voigt's averages, an upper bound. Neighbours are counted within 1.32 times the cation's usual distance to its three nearest anions, and their means are over the cations. The mean bond length averages each kind of bond's median. The formation energy is from the elements' crystals and molecules, whose runs had their own cutoff and k-meshes, with no correction. The electrons' responses are plain r²SCAN's. ε∞ is from our DFT code, by perturbation theory on a 3×3×3 mesh, with the cells as VASP had relaxed them. The ions' part of κ is VASP's, with Born charges from a finite field at one k-point. The spectrum is VASP's, of independent electrons on a 3×3×3 mesh, with the empty bands raised by HSE06's shift. Tauc's line is fitted where α is 30,000 to 200,000 per cm, and no gap is given where it ends well below the cells' lowest transitions. The index is at 633 nm, from our DFT code's ε∞, with that spectrum's dispersion.", "check_against_measurements": {"summary": "Against measurements on dense films and bulk glasses of oxides and oxynitrides, this method's mean error, and its root-mean-square error in a change, were: density 1% low and 5% (45 cases); Young's modulus 18% low and 21% (29 cases); index 1% high and 3% (34 cases); dielectric constant κ 3% low and 37% (76 cases); Tauc gap 13% low and 23% (31 cases, and 1 with no value). Over amorphous materials of all sorts, they were 1% high and 2% for 50 bond lengths, and 1% high and 13% for 53 coordination numbers. No formation energy or thermal conductivity was compared. Those cases had ε∞ from VASP's finite field at one k-point, so the index and κ with our DFT code's ε∞ haven't been compared with measurements.", "properties": {"density": {"bar": "met", "least_change_taken_as_resolved": "12%"}, "Young's modulus": {"bar": "missed, with an error in a change of 21% (23% among films), against a bar of 11% and 64% for predicting no change", "least_change_taken_as_resolved": "26%"}, "refractive index": {"bar": "missed, with an error in a change of 4.1% among films, against a bar of 3.5% and 19% for predicting no change", "least_change_taken_as_resolved": "7%"}, "dielectric constant κ": {"bar": "missed, with an error in a change of 37% (45% among films), against a bar of 15% and 90% for predicting no change", "least_change_taken_as_resolved": "57%"}, "mean bond length": {"bar": "missed, with an error in a change of 2.7% among films, against a bar of 2% and 22% for predicting no change", "least_change_taken_as_resolved": "4%"}, "mean coordination number": {"bar": "missed, with an error in a change of 13% (15% among films), against a bar of 10% and 69% for predicting no change", "least_change_taken_as_resolved": "17%"}}}, "atoms_in_the_cell": {"Ga": 4, "In": 26, "O": 59, "Sn": 6, "Zn": 2}, "density_g_per_cm3": 6.563, "youngs_modulus_gpa": 102.504, "mean_coordination": 5.526, "mean_bond_length_angstrom": 2.123, "formation_energy_ev_per_atom": -1.781, "static_dielectric_constant": 14.918, "refractive_index": 2.175, "bulk_modulus_gpa": 106.804, "shear_modulus_gpa": 38.246, "electronic_dielectric_constant": 4.384, "hse06_gap_between_levels_at_gamma_ev": 2.09, "failures": [], "structure_from_the_learned_potential": {"cubic_cell_side_angstrom": 10.881, "positions_angstrom": {"Ga": [[3.065, 7.357, 0.311], [4.56, 4.068, 2.884], [5.809, 1.657, 1.169], [3.646, 3.878, 10.736]], "In": [[8.878, 5.835, 3.091], [10.541, 0.563, 4.211], [9.987, 2.325, 8.622], [7.759, 1.51, 6.637], [9.222, 8.047, 0.248], [1.827, 2.844, 2.933], [5.087, 9.46, 10.709], [8.194, 10.612, 2.286], [5.871, 7.46, 2.87], [8.368, 8.426, 4.978], [7.736, 8.185, 8.006], [0.311, 8.27, 3.021], [3.087, 6.624, 4.211], [7.463, 2.692, 3.639], [6.169, 3.142, 9.003], [9.413, 2.896, 0.882], [4.52, 2.623, 5.884], [0.399, 6.944, 6.53], [0.996, 4.725, 8.876], [3.159, 10.296, 2.297], [7.956, 0.041, 9.867], [8.609, 5.132, 8.74], [2.609, 9.352, 8.855], [5.626, 10.324, 4.402], [3.926, 6.047, 8.014], [5.332, 10.489, 7.561]], "O": [[4.215, 8.594, 3.597], [10.783, 9.246, 1.045], [3.769, 7.676, 9.361], [1.393, 10.004, 3.518], [6.816, 9.294, 6.302], [5.039, 7.404, 0.798], [1.044, 10.79, 9.381], [6.653, 1.13, 8.501], [1.654, 5.09, 3.597], [1.92, 5.911, 10.68], [8.133, 3.237, 7.842], [3.204, 4.162, 1.592], [10.044, 7.003, 4.399], [3.662, 3.033, 4.068], [4.068, 10.803, 9.266], [8.766, 1.559, 4.876], [2.955, 9.222, 0.403], [9.56, 9.66, 3.719], [9.506, 8.475, 6.74], [9.98, 0.986, 2.088], [9.877, 1.233, 10.395], [7.546, 1.483, 0.545], [0.477, 3.625, 1.503], [9.255, 0.525, 7.777], [1.023, 8.427, 7.956], [7.208, 6.196, 7.435], [2.377, 3.27, 9.614], [7.898, 6.938, 9.877], [5.125, 4.151, 7.38], [4.505, 6.522, 6.037], [1.675, 7.889, 5.098], [2.167, 7.239, 2.118], [3.66, 0.176, 4.331], [5.972, 3.281, 2.095], [10.314, 5.964, 8.051], [4.974, 10.879, 1.34], [0.5, 3.134, 7.487], [5.842, 0.954, 5.934], [3.219, 1.629, 7.111], [7.714, 9.496, 0.637], [2.039, 5.693, 7.34], [6.403, 9.393, 9.096], [7.018, 9.096, 3.438], [9.263, 9.243, 9.305], [6.64, 0.884, 3.093], [4.759, 5.193, 9.944], [0.956, 2.055, 4.559], [7.318, 6.525, 4.508], [7.397, 6.516, 1.698], [8.797, 3.862, 2.642], [0.75, 10.73, 6.213], [4.846, 2.436, 10.524], [1.978, 1.042, 1.474], [10.036, 4.0, 9.968], [3.599, 9.464, 6.871], [6.382, 3.656, 5.125], [7.31, 4.338, 10.305], [10.279, 6.632, 1.625], [4.858, 5.732, 3.509]], "Sn": [[2.393, 9.82, 5.341], [10.592, 9.898, 7.867], [6.39, 6.009, 0.03], [1.186, 5.479, 1.653], [6.187, 5.497, 5.862], [0.433, 0.216, 0.515]], "Zn": [[1.489, 1.999, 6.376], [3.132, 1.6, 9.077]]}}, "structure_relaxed_by_dft": {"cubic_cell_side_angstrom": 10.852, "positions_angstrom": {"Ga": [[3.051, 7.331, 0.314], [4.549, 4.078, 2.86], [5.802, 1.645, 1.19], [3.631, 3.803, 10.697]], "In": [[8.866, 5.805, 3.106], [10.517, 0.549, 4.183], [9.974, 2.326, 8.592], [7.735, 1.533, 6.607], [9.233, 8.023, 0.225], [1.836, 2.813, 2.906], [5.08, 9.417, 10.673], [8.163, 10.595, 2.277], [5.845, 7.451, 2.872], [8.348, 8.411, 4.956], [7.73, 8.155, 7.983], [0.325, 8.247, 3.007], [3.062, 6.603, 4.233], [7.44, 2.698, 3.625], [6.136, 3.11, 8.995], [9.398, 2.876, 0.876], [4.48, 2.602, 5.869], [0.385, 6.937, 6.514], [0.983, 4.745, 8.87], [3.165, 10.26, 2.286], [7.953, 0.036, 9.846], [8.578, 5.117, 8.734], [2.623, 9.305, 8.817], [5.607, 10.308, 4.402], [3.92, 5.995, 8.01], [5.328, 10.467, 7.555]], "O": [[4.189, 8.591, 3.616], [10.806, 9.213, 1.005], [3.785, 7.641, 9.336], [1.392, 9.997, 3.485], [6.804, 9.282, 6.281], [5.021, 7.369, 0.812], [1.116, 10.852, 9.321], [6.657, 1.12, 8.491], [1.644, 5.074, 3.609], [1.873, 5.914, 10.642], [8.111, 3.238, 7.819], [3.184, 4.167, 1.575], [10.028, 6.981, 4.402], [3.665, 3.015, 4.037], [4.059, 10.774, 9.242], [8.732, 1.523, 4.836], [2.932, 9.203, 0.39], [9.54, 9.618, 3.681], [9.49, 8.476, 6.71], [9.984, 0.98, 2.069], [9.86, 1.209, 10.349], [7.551, 1.464, 0.571], [0.479, 3.607, 1.492], [9.244, 0.542, 7.721], [1.015, 8.412, 7.956], [7.159, 6.176, 7.436], [2.33, 3.236, 9.585], [7.863, 6.912, 9.872], [5.083, 4.115, 7.374], [4.473, 6.49, 6.032], [1.662, 7.897, 5.092], [2.177, 7.22, 2.122], [3.65, 0.222, 4.311], [5.978, 3.312, 2.072], [10.265, 6.001, 8.063], [4.985, 10.814, 1.345], [0.47, 3.191, 7.435], [5.814, 0.96, 5.934], [3.155, 1.606, 7.067], [7.718, 9.453, 0.636], [2.024, 5.702, 7.323], [6.404, 9.36, 9.075], [6.992, 9.081, 3.427], [9.27, 9.229, 9.274], [6.598, 0.898, 3.087], [4.745, 5.152, 9.937], [0.914, 2.082, 4.524], [7.306, 6.506, 4.518], [7.367, 6.463, 1.733], [8.792, 3.843, 2.636], [0.746, 10.713, 6.172], [4.848, 2.393, 10.529], [2.017, 1.057, 1.445], [10.014, 3.99, 9.949], [3.604, 9.442, 6.841], [6.383, 3.629, 5.139], [7.3, 4.292, 10.3], [10.251, 6.618, 1.62], [4.844, 5.73, 3.524]], "Sn": [[2.403, 9.816, 5.313], [10.574, 9.894, 7.819], [6.38, 5.953, 0.068], [1.186, 5.459, 1.663], [6.164, 5.479, 5.847], [0.463, 0.221, 0.506]], "Zn": [[1.448, 2.041, 6.329], [2.905, 1.494, 9.013]]}}, "run_times": ["r²SCAN response to a field in our DFT code, 4 runs (97 to 102 atoms): 30 to 40 s each on one H100."]}